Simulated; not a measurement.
{"formula": "GdCoO3", "space_group": "Pnma", "property": "magnetic ground state among collinear orders", "method": {"name": "r²SCAN+U (U = 2.3 eV on Co)", "program": "dft", "known_error": "On oxides and halides with a U in our tests, it told rightly whether a magnet has a net moment or is an antiferromagnet in 158 of 184, missed measured ordered moments by 0.3 μB on average, and gave an order to 10 of 11 that really have none. Its competing phases and elements may have used any of our builds. Put on one zero, their energies agreed within 0.13 meV per atom in nine of ten, but about one magnetic run in fifty ended in another state."}, "notes": ["The moments are spins alone, and a site's is that within a sphere whose radius is about 0.4 of its atom's shortest bond.", "In our tests on oxides, the gap in r²SCAN with a U missed measured ones by 0.5 eV on average, and was about as often too wide as too narrow."], "caution": "Some of these results are doubtful; see the notes after them.", "values": {"magnetic_order": "ferrimagnetic", "kind_of_order_is_decided_in_this_method": false, "net_moment_μB_per_formula_unit": 3.5, "magnetisation_T": 0.77, "site_moments_μB": {"Gd": [6.85, -6.85]}, "list_of_orders": [{"order": "spins opposed in all of the Gd–Gd pairs at 3.67 Å, half at 3.79 Å, half at 5.01 Å and none at 5.24 Å", "energy_meV_per_magnetic_atom": -3.2}, {"order": "the ground state's order (spins opposed in half of the Gd–Gd pairs at 3.67 Å, half at 3.79 Å, half at 5.01 Å and none at 5.24 Å)", "energy_meV_per_magnetic_atom": -2.8}, {"order": "spins opposed in all of the Gd–Gd pairs at 3.67 Å, half at 3.79 Å, half at 5.01 Å and all at 5.24 Å", "energy_meV_per_magnetic_atom": -2.8}, {"order": "spins opposed in half of the Gd–Gd pairs at 3.67 Å, half at 3.79 Å, half at 5.01 Å and all at 5.24 Å", "energy_meV_per_magnetic_atom": -2.5}, {"order": "spins opposed in all of the Gd–Gd pairs at 3.67 Å, none at 3.79 Å, all at 5.01 Å and none at 5.24 Å", "energy_meV_per_magnetic_atom": -2.3}, {"order": "parallel spins", "energy_meV_per_magnetic_atom": 0}]}, "structure": {"cell": {"a": 5.413, "b": 7.458, "c": 5.245}, "sites": [["Gd", "4c", 0.0578, 0.25, 0.486], ["Co", "4a", 0, 0, 0], ["O", "4c", 0.4785, 0.25, 0.5879], ["O", "8d", 0.2062, 0.546, 0.7026]], "relaxed_in": "r²SCAN+U (U = 2.3 eV on Co)", "starting_structure": "a guess, made by putting other elements into another crystal's structure, and relaxing or resizing it with learned potentials"}, "ground_state": {"method": "r²SCAN+U", "program": "dft", "energy_above_hull_meV_per_atom": 0}, "notes_on_the_results": {"notes": ["By their coarse meshes of k-points, the list's energies can be several meV off.", "Learned potentials relaxed some other structures of this formula and put them higher, and DFT didn't calculate them, so one may still be lower.", "The magnetic order is undecided, since the lowest states are too close to rank with confidence. One of them has opposed spins and no net moment, and the values are for another. Spins are opposed in half of the Gd–Gd pairs at 3.67 Å and in half at 3.78 Å. The pairs that O bridges at over 140° are Gd–O–Gd at 5.01 Å (160°), half opposed.", "This is the lowest state found from 18 collinear starts. The list's distances and energies, per Gd, are from rougher runs with fewer k-points, on the structure relaxed from parallel spins. With the two compared states relaxed and with the full k-points, this state lies 0.8 meV per Gd below parallel spins. The gap depends on the order: in r²SCAN+U and on the same k-points, another state, with opposed spins and no net moment, has a gap that is 0.25 eV wider. The list leaves out further states, from −2.5 up.", "A run that starts from free atoms' orbitals, with high parallel spins, ends instead in a metal. That lies 46 meV per atom above the lowest state that a search of the orbitals finds, with both on a starting guess that a learned potential had relaxed and DFT hadn't."]}}